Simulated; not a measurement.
{"formula": "Rh2WO6", "space_group": "P4_2/mnm", "property": "surface energy and work function", "of": {"face": "(1 1 0)", "termination": "3 O, with Rh4W2O6 at 1.29 Å beneath it as cut"}, "method": {"name": "r²SCAN on a slab", "program": "dft", "known_error": "In our r²SCAN tests, work functions were 0.2 eV too low on average and up to 0.7 (37 faces of 16 crystals), and five elements' mean surface energies within 21% of measurement; compounds' are untested."}, "notes": ["The surface stress is rough: in our test on one face of a metal, it went from 0.8 to 1.9 N/m with the mesh and the thickness.", "The cut breaks 6.7 Rh–O (1.99 Å) and 3.4 W–O (1.96 Å) bonds per nm², for the two new faces together.", "The slab is bare and stoichiometric. A learned potential (PET-OMat) chose its cut and starting positions, from which r²SCAN relaxed it. A reconstruction may have been missed, and no other thickness was tried.", "The values leave out spin–orbit coupling."], "caution": "The crystal's structure or ground state is in some doubt; see the notes after the results.", "structure": {"cell": {"a": 4.619, "c": 9.093}, "sites": [["Rh", "4e", 0, 0, 0.3318], ["W", "2a", 0, 0, 0], ["O", "4f", 0.2999, 0.2999, 0], ["O", "8j", 0.3041, 0.3041, 0.344]], "relaxed_in": "r²SCAN", "starting_structure": "a calculated one from the Materials Cloud three-dimensional crystals database, as copied in the data set Massive Atomic Diversity", "slab": {"atoms": 72, "thickness_A": 13.1, "surface_cell": {"a": 6.53, "b": 9.09, "gamma": 90.0}}}, "values": {"surface_energy_J_per_m2": 1.32, "work_function_eV": 5.88, "tensile_surface_stress_averaged_over_directions_N_per_m": 0.5, "outer_atoms_move_out_from_slab_middle_A": {"O": -0.01}}, "ground_state": {"method": "r²SCAN", "program": "dft", "energy_above_hull_meV_per_atom": 0, "magnetic_order": "none"}, "notes_on_the_results": {"notes": ["Another cut of this face gives 1.38 J/m².", "The remaining notes are on the crystal's structure and ground state.", "The ground state's bands, in r²SCAN, touch or overlap only slightly, and that functional can close a real gap."]}, "run_times": {"this_property": ["The learned potential PET-OMat, first guess at the structure, which DFT may not use (18 atoms): 13 s on 4 vCPUs (AMD EPYC).", "The learned potential PET-OMat, screening and relaxations of candidate slabs, 3 runs (at most 112 atoms): from 58 s (1 face) to 7.2 min (13 faces) on 16 vCPUs (AMD EPYC), summing to 10 min.", "r²SCAN relaxation in a fixed cell, 4 runs (cell with vacuum): from 20 s (36 atoms, 64 k-points, 5 steps) to 74 s (72 atoms, 24 k-points, 8 steps) on 16 vCPUs (AMD EPYC), summing to 3.9 min.", "r²SCAN single point, 7 runs: from 12 s (18 atoms, 1,152 k-points) to 75 s (72 atoms, 54 k-points, cell with vacuum) on 16 vCPUs (AMD EPYC), summing to 5.0 min.", "r²SCAN single point with band energies (36 atoms, 144 k-points, bands at 17 k-points, cell with vacuum): 31 s on 16 vCPUs (AMD EPYC).", "Together these used 5.3 vCPU-hours.", "These runs were for 4 cuts of its faces together."]}}